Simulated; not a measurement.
{"formula": "CsPmGeBr6", "space_group": "P312", "property": "band gap", "method": {"name": "HSE06, without phonons or spin–orbit coupling", "program": "our DFT code"}, "notes": ["HSE06's band edges were sought on its k-mesh, at points where the ground state's bands lie at or near their edges, and where its own levels pointed to a narrower gap. So a place that symmetry doesn't fix is usually taken from those bands, and is only rough.", "Real 4f levels can lie within the gap, and absorb light below it.", "Coordinates of k are in the reciprocal axes of the conventional cell.", "The remaining notes are on the crystal's structure and ground state.", "Pm is calculated as trivalent, with its 4f electrons held in the core, so their moment and levels are left out. Its PAW file is pslibrary's, regenerated with an added f projector that was set by agreement with VASP."], "structure": {"cell": {"a": 7.375, "c": 7.661}, "sites": [["Cs", "1a", 0, 0, 0], ["Pm", "1d", "1/3", "2/3", 0.5], ["Ge", "1f", "2/3", "1/3", 0.5], ["Br", "6l", 0.3845, 0.0073, 0.2839]], "relaxed_in": "r²SCAN+rVV10", "starting_structure": "a calculated one from the Alexandria database"}, "values": {"band_gap_eV": 4.26, "gap_type": "indirect, but nearly direct", "valence_top_at": "near k = (0.67, −0.33, 0.47)", "conduction_bottom_at": "near k = (0.67, −0.33, 0.25)", "least_direct_gap_eV": 4.28, "least_direct_gap_at": "near k = (0.67, −0.33, 0.28)"}, "ground_state": {"method": "r²SCAN+rVV10", "program": "our DFT code", "energy_above_hull_meV_per_atom": 70, "band_gap_eV": 3.68, "magnetic_order_without_4f_moments": "none"}, "notes_on_the_results": {"notes": ["At their nearest, the two edges' k-points lie 0.18 Å⁻¹ apart."], "on_the_method": {"known_error": "In our tests on ten ionic halides to which it gave 4 to 6 eV, HSE06 was 1.1 to 2.6 eV narrower than the measured band gap."}}, "run_times": {"this_property": ["Our DFT code, HSE06 single point with band energies (9 atoms, 3×3×3 k-mesh, bands at 6 k-points): 90 s on 16 vCPUs (Intel Xeon)."]}}